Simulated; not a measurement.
{"formula": "Ba2Pd4Ga3Sn", "space_group": "P-4m2", "property": "optical response and colour of a metal", "method": {"name": "r²SCAN", "program": "our DFT code", "known_error": "In our tests on 21 metals, its reflectance near 633 nm missed the measured one by 4 percentage points in the median, but by 19 to 28 in copper, TiN and AuAl₂, and in an earlier test by 38 in VN."}, "notes": ["The spectrum is that of independent particles, without local fields or spin–orbit coupling. The free electrons' damping isn't calculated, but taken as 0.1 eV. The transitions between bands are smeared by 0.1 eV, and their lifetimes, which would smooth peaks and dips, are left out.", "A reflectance is a flat surface's at normal incidence, and the colour is that of its mirror reflection in daylight. They and ε are means over polarisations. The film is free-standing and has that mean ε, and the sunlight is AM1.5G. The sphere is far smaller than the wavelength, and a value for a range is a mean over photon energy.", "The lowest plasmon is taken as the first energy at which ε₁ rises through zero with an ε₂ under 2, or under 5 if that zero is sharp. The strongest peak of energy loss can lie far higher. Over 8 eV ε₁ often grazes zero, so the plasmon can be many eV wide, and another zero could have counted. Its energy hasn't been tested against measurement."], "values": {"unscreened_plasma_energy_of_free_electrons_eV": 4.3, "least_unscreened_plasma_energy_over_polarisations_eV": 2.71, "polarisation_of_plasmon_and_onset": "across c", "lowest_plasmon_eV": 11.1, "interband_onset_eV": null, "reflectance_percent": {"450 nm": 48, "550 nm": 69, "633 nm": 70, "650 nm": 70}, "permittivity_at_633_nm": {"ε1": -12, "ε2": 13}, "interband_ε2": {"0.5 eV": 88, "0.75 eV": 46, "1 eV": 39, "1.25 eV": 29, "1.5 eV": 23, "2 eV": 12, "3 eV": 5.1, "5 eV": 6.1}, "plasmonic_quality_−ε1/ε2_at_633_nm": 0.95, "colour_CIELAB": {"L*": 86, "a*": -5, "b*": 17, "C*": 18}, "sunlight_absorbed_by_an_opaque_piece_percent": 32, "daylight_through_a_10_nm_film_percent": 40, "width_of_hyperbolic_range_eV": 0.0, "absorption_of_a_small_sphere_in_water_um2_per_um3": {"400 to 700 nm": 34, "700 to 1350 nm": 4.3}, "mean_interband_ε2_from_800_to_2500_nm": 40}, "structure": {"cell": {"a": 4.584, "c": 10.485}, "sites": [["Ba", "2g", 0, 0.5, 0.2402], ["Pd", "1a", 0, 0, 0], ["Pd", "1b", 0.5, 0.5, 0], ["Pd", "2g", 0, 0.5, 0.6354], ["Ga", "1c", 0.5, 0.5, 0.5], ["Ga", "2g", 0, 0.5, 0.8883], ["Sn", "1d", 0, 0, 0.5]], "relaxed_in": "r²SCAN", "starting_structure": "a calculated one from the Alexandria database"}, "ground_state": {"method": "r²SCAN", "program": "our DFT code", "energy_above_hull_meV_per_atom": 61, "magnetic_order": "none"}, "repeats": [{"of": "a metal's optical spectrum", "report": ["Where the record gives no value, any figure that this repeat has for it isn't a value either.", "Optical spectrum by independent particles, in VASP with r²SCAN, on the structure that r²SCAN relaxed in our DFT code, without local fields or spin–orbit coupling. It takes from our DFT code what the highest bands add to ε₁. The free electrons' damping isn't calculated, but taken as 0.1 eV. VASP smears the transitions by 0.2 eV, against 0.1 in our DFT code, so more of the lowest ones' absorption can show at 0.5 eV. VASP's usual k-meshes left some of the spectrum's values unsettled, so they are all from a denser run.", "The free electrons' plasma energy is 4.25 eV (4.8 across c and 2.8 along c). The plasmon is given for light polarised across c, where the crystal conducts best. That polarisation's ε₁ first rises through zero at 4.35 eV, but with an ε₂ of 5.1 that is too damped to count as a plasmon. The lowest zero that is sharp, or has little loss, is the plasmon at 11.14 eV.", "The transitions between bands give a mean ε₂ of 84 at 0.5 eV, 38 at 1 eV, 12 at 2 eV, 5.3 at 3 eV and 6.0 at 5 eV. For light polarised across c, their ε₂ is already over 1 at 0.3 eV, the lowest energy that is looked at, so no onset is given. A clear window, in which it stays under 1 just above the plasmon, is looked for only where the plasmon lies under 5 eV.", "At 633 nm (1.96 eV) the mean ε is −12 + 13i, so that −ε₁/ε₂ is 0.96, and a flat surface reflects 70%, as a mean over polarisations. By axis it reflects 69% across c and 72% along c, a contrast of 2 points by the unrounded values.", "It reflects 49% at 450 nm, 68% at 550 nm and 70% at 650 nm. In daylight that is a lightness L* of 85, with a* = −3 (red is positive and green negative) and b* = 16 (yellow is positive and blue negative), for a chroma of 16.", "An opaque piece absorbs 33% of sunlight (AM1.5G), and a free film 10 nm thick, with its ε averaged over directions, would pass 39% of daylight.", "A sphere of it in water, far smaller than the wavelength, has a cross-section for absorption, in μm² for each μm³, of 33 from 400 to 700 nm and 4.5 from 700 to 1350 nm, as means over photon energy. It has no strong, clear peak between 0.5 and 5 eV, but rises to 69 by 5 eV. The sphere's plasmon needs ε₁ near −3.5 and a small ε₂.", "From 800 to 2500 nm the transitions between bands give a mean ε₂ of 41. Within that range their ε₂ is 84 at 0.5 eV, 50 at 0.75 eV, 38 at 1 eV, 29 at 1.25 eV and 23 at 1.5 eV.", "From 2.99 eV to 4.34 eV, ε₁ is negative for one polarisation and positive for another, and that is the widest of several such stretches. But to count as hyperbolic it has to be larger in size than ε₂ in both, and no such range is 0.05 eV wide. Within that stretch it comes nearest at 3.35 eV, where ε is −1.6 + 5.7i across c and 1.5 + 5.5i along c.", "These values are from the mean of the spectra on several k-meshes, whose plasma energies are 4.2, 4.2 and 4.3 eV."]}], "notes_on_the_results": {"notes": ["The free electrons' plasma energy is 4.30 eV (4.9 across c and 2.7 along c). The plasmon is given for light polarised across c, where the crystal conducts best. That polarisation's ε₁ first rises through zero at 4.36 eV, but with an ε₂ of 5.0 that is too damped to count as a plasmon. With such a loss a zero counts only if its width is under a fifth of its energy, and this one's width is more than that energy. The lowest zero that is sharp, or has little loss, is the plasmon at 11.10 eV.", "Up to 8 eV, the mean ε₂ of the transitions between bands has a local peak of 6.1 at 5.0 eV. For light polarised across c, the ε₂ of the transitions between bands is already over 1 at 0.3 eV, the lowest energy that is looked at, so no onset is given. A clear window, in which it stays under 1 just above the plasmon, is looked for only where the plasmon lies under 5 eV.", "At 633 nm, depending on the polarisation, it reflects 69% across c and 72% along c, a contrast of 3 points.", "Between 0.5 and 5 eV, a small sphere of it in water absorbs with its most prominent peak at 2.73 eV, where its cross-section for each volume is 57 μm² per μm³ and ε is −4.1 + 4.9i for the polarisation that absorbs most. The sphere's plasmon needs ε₁ near −3.5 and a small ε₂.", "From 2.96 eV to 4.35 eV, ε₁ is negative for one polarisation and positive for another, and that is the widest of several such stretches. But to count as hyperbolic it has to be larger in size than ε₂ in both, and no such range is 0.05 eV wide. Within that stretch it comes nearest at 3.38 eV, where ε is −1.6 + 5.5i across c and 1.6 + 5.4i along c."]}, "run_times": {"this_property": ["Our DFT code, r²SCAN single point with independent-particle optics (10 atoms, 294 k-points, 147-point k-mesh for the optics, 169 bands, k·p interpolation between the k-points): 2.2 min on 4 vCPUs (AMD EPYC)."]}}